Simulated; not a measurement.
{"material": "amorphous SiO₂/largely crystalline HfO₂ with an oxide layer of Te", "family": "dipole layers between amorphous silica and largely crystalline hafnia", "design": {"dopant": "Te", "codopant": null, "share": 50}, "added_cations_1e14_per_cm2": {"Te": 7.26}, "method": "Learned potentials made this structure. NEP89 quenched the two films, and PET-MAD relaxed them, and then, with every mass set to 25 u, melted the middle of the stack at 5000 K, held it at 3200 K for 4.5 ps, cooled it to 1400 K in 9 ps and then to 100 K, and relaxed it. r²SCAN at 500 eV (PAW, Γ point, dipole correction) then relaxed it for up to 12 steps, towards 0.12 eV/Å. Atoms tagged 0 stayed where the potentials put them, and those tagged 2 moved as one body. The undoped stacks' and crystalline oxides' values were calculated beforehand in the DFT code, with the same PAW files. A threshold shift is the vacuum step of a blank, which is the same stack with a layer of HfO₂, less this stack's.", "check_against_measurements": "This method missed its check: for six elements, differences between mean shifts were 0.32 V off, where 0.25 was allowed and predicting no change gives 0.44. That supports a large change's direction, and not its size. The other quantities are unchecked. No measured shift was compared for Te.", "limits": "There is no silicon channel, gate metal or fixed charge, and the layer was put at the interface by hand. The potentials have no explicit long-range electrostatics. PET-MAD's energies favour large dipoles more than r²SCAN's do, so it probably exaggerates differences between layers. The slab's free faces can set its gap. The melt's height is fixed by an assumed volume for each oxide, which the added thickness mostly repeats.", "note": "This is one small glass. Its step scatters from glass to glass by 0.6 to 1.2 V, depending on the layer, so only the mean of many is a prediction. A state's shares are as the DFT code divides it among the atoms, and another division would give other shares.", "zero_of_the_shifts": "The blank only adds HfO₂ to HfO₂, which should shift nothing, yet its vacuum step lies 0.26 ± 0.05 V from that of the stack with no layer, for an unknown cause. So the zero of these shifts is unsure by about that much, and those from the blank were mostly more negative than the measured ones.", "threshold_shift_of_all_cells_V": {"mean": -0.907, "standard_error": 0.072, "cells": 128, "mean_from_the_stack_with_no_layer": -0.642}, "r2SCAN": {"vacuum_step_hafnia_less_silica_eV": -0.764, "slab_gap_eV": 3.177, "highest_filled_state_shares": {"Si": 0.0, "O": 0.75, "Hf": 0.02, "Te": 0.23}, "lowest_empty_state_shares": {"Si": 0.0, "O": 0.42, "Hf": 0.1, "Te": 0.48}, "threshold_shift_V": -1.257, "largest_force_left_eV_per_angstrom": 0.06, "dopants": {"Te": {"effective_coordination_number": 3.31, "oxygen_bond_angstrom": 1.928, "share_of_its_oxygens_on_Si": 0.16, "share_of_its_oxygens_on_Hf": 0.64}}, "Si_O_Si_bridges": 46, "oxygens_on_one_Si": 4, "O_O_bonds": 0}, "structure_from_the_learned_potentials": {"cell_angstrom": [10.5, 10.5, 30.0], "elements": "Si O O Si O O Si O O O O O O O O O O O Si Si O Si O O O O Si Si O O Si O O Si Si O Si O Si Si O O O O Si Si O O O O O O O Si Si O O O Si Si Si O O Si O O O Si O O O Si O Hf Hf O Hf O O O Hf O O Hf O O O O O O Hf Hf Hf O O O O Hf O Hf Hf O O Hf Hf O O Hf O Hf Hf O Hf O Hf O Hf O O O O O Hf O O Hf O O O Hf O O O O O O O O O O O Hf O Hf Te Te Te O O Te O O O O O O O O O Te Te O Te O O Te O O", "tags": "110110010111001001101111011001000100010100000111100100100011011010001010111222122112212221121211222211121221122221121111221122121121211221221112111111111111111111111111", "positions_angstrom": [[4.027, 10.258, 11.505], [3.486, 6.511, 9.877], [6.627, 9.704, 5.377], [9.248, 2.073, 11.67], [7.516, 6.015, 12.342], [6.718, 4.893, 7.571], [4.509, 2.993, 8.284], [5.892, 2.9, 9.107], [7.6, 8.615, 7.669], [0.151, 1.365, 12.202], [3.667, 4.489, 11.736], [6.827, 9.855, 9.905], [5.556, 5.339, 5.234], [1.045, 4.351, 5.895], [4.025, 9.875, 9.913], [8.348, 3.036, 8.234], [1.243, 9.675, 5.508], [7.47, 4.529, 10.261], [0.578, 6.516, 10.931], [0.204, 8.68, 6.284], [3.388, 9.149, 12.493], [7.06, 10.196, 11.483], [2.933, 0.949, 11.773], [0.931, 7.814, 10.032], [4.457, 6.346, 7.353], [8.069, 0.951, 11.7], [3.392, 6.076, 11.449], [7.862, 9.688, 6.454], [9.864, 2.401, 6.197], [0.39, 5.083, 10.12], [4.021, 10.445, 8.394], [7.293, 3.114, 5.786], [2.915, 6.08, 5.261], [0.518, 3.485, 9.76], [3.371, 5.82, 8.416], [4.822, 3.277, 6.705], [7.117, 3.914, 8.815], [9.269, 9.409, 9.774], [1.555, 5.878, 6.15], [7.453, 4.438, 11.898], [3.652, 4.265, 8.834], [3.831, 10.454, 5.273], [1.917, 5.953, 7.731], [3.85, 1.557, 8.483], [6.113, 4.17, 6.232], [1.446, 1.224, 11.164], [7.738, 7.34, 9.986], [9.748, 6.972, 11.736], [5.554, 0.109, 11.973], [1.891, 1.73, 6.126], [5.171, 9.845, 7.412], [1.68, 2.724, 10.592], [8.015, 0.734, 6.942], [0.844, 2.901, 6.631], [8.16, 7.293, 11.567], [9.223, 9.119, 5.776], [2.683, 10.059, 7.558], [0.941, 3.118, 8.244], [0.343, 9.207, 9.467], [7.853, 8.787, 9.247], [2.395, 0.167, 6.071], [1.845, 6.343, 11.93], [0.712, 5.29, 19.107], [8.362, 2.306, 6.763], [1.1, 0.015, 10.094], [4.749, 7.971, 5.354], [0.517, 7.113, 5.893], [4.431, 6.442, 5.739], [7.711, 8.793, 12.125], [0.293, 8.938, 7.892], [9.698, 2.642, 10.215], [5.069, 9.499, 5.813], [2.175, 0.671, 20.406], [5.805, 5.476, 20.522], [1.822, 2.838, 17.12], [3.716, 9.068, 22.947], [4.833, 7.319, 23.236], [6.198, 0.316, 24.708], [5.006, 7.272, 21.191], [3.714, 5.573, 22.947], [4.831, 0.318, 23.233], [10.181, 7.765, 21.084], [8.016, 3.085, 17.66], [7.496, 9.062, 24.336], [3.716, 2.07, 22.945], [3.328, 2.367, 18.315], [8.966, 5.565, 22.947], [6.242, 2.062, 22.749], [8.64, 0.312, 24.758], [10.366, 3.947, 21.078], [8.791, 9.136, 20.598], [2.248, 9.066, 24.34], [1.815, 5.294, 20.762], [3.392, 3.82, 24.759], [2.223, 7.201, 20.893], [0.446, 2.587, 18.712], [8.64, 3.811, 24.757], [4.83, 3.821, 23.233], [8.645, 7.314, 24.764], [7.493, 2.062, 24.334], [3.74, 2.036, 20.203], [5.809, 9.109, 18.464], [2.342, 3.307, 20.826], [2.245, 2.069, 24.335], [1.515, 8.987, 20.555], [0.949, 3.819, 24.709], [8.967, 9.062, 22.947], [0.574, 1.959, 20.594], [5.368, 3.927, 17.002], [10.084, 7.314, 23.239], [10.08, 3.814, 23.234], [0.996, 9.057, 22.756], [7.496, 5.563, 24.336], [0.893, 8.906, 18.586], [5.633, 9.107, 20.556], [3.397, 7.321, 24.766], [7.044, 2.115, 20.766], [7.297, 0.019, 20.802], [4.349, 5.145, 14.518], [4.834, 0.47, 21.128], [6.244, 9.06, 22.752], [6.204, 7.314, 24.71], [4.29, 5.517, 17.694], [8.72, 9.105, 18.652], [6.199, 3.817, 24.708], [2.245, 5.569, 24.339], [10.277, 0.062, 21.102], [0.992, 2.062, 22.751], [6.68, 7.413, 16.389], [9.264, 3.923, 19.144], [6.243, 5.564, 22.751], [7.69, 10.052, 15.531], [0.993, 5.563, 22.754], [9.011, 5.843, 18.174], [7.308, 7.762, 20.27], [3.391, 0.32, 24.758], [8.965, 2.061, 22.944], [1.402, 0.795, 16.834], [0.954, 7.313, 24.714], [0.95, 0.318, 24.709], [5.106, 3.573, 21.117], [7.688, 7.381, 18.137], [3.576, 9.034, 19.674], [10.081, 0.313, 23.234], [7.647, 8.312, 15.01], [6.353, 2.372, 17.281], [3.994, 9.214, 17.815], [2.588, 2.299, 15.289], [4.471, 6.899, 12.307], [4.376, 3.735, 13.38], [8.677, 3.44, 12.384], [2.437, 4.916, 17.081], [3.802, 7.443, 17.238], [9.244, 7.924, 16.557], [3.607, 9.948, 15.165], [5.778, 8.541, 14.048], [0.992, 9.084, 15.706], [7.509, 4.219, 20.291], [3.821, 5.3, 19.596], [10.238, 9.575, 17.125], [1.954, 0.374, 15.023], [0.022, 4.138, 16.729], [4.024, 8.002, 13.907], [8.899, 2.087, 20.115], [5.864, 1.957, 19.109], [0.502, 5.852, 17.282], [6.105, 6.06, 18.624], [6.15, 3.785, 12.58]]}, "structure_after_r2SCAN": {"cell_angstrom": [10.5, 10.5, 30.0], "elements": "Si O O Si O O Si O O O O O O O O O O O Si Si O Si O O O O Si Si O O Si O O Si Si O Si O Si Si O O O O Si Si O O O O O O O Si Si O O O Si Si Si O O Si O O O Si O O O Si O Hf Hf O Hf O O O Hf O O Hf O O O O O O Hf Hf Hf O O O O Hf O Hf Hf O O Hf Hf O O Hf O Hf Hf O Hf O Hf O Hf O O O O O Hf O O Hf O O O Hf O O O O O O O O O O O Hf O Hf Te Te Te O O Te O O O O O O O O O Te Te O Te O O Te O O", "tags": "110110010111001001101111011001000100010100000111100100100011011010001010111222122112212221121211222211121221122221121111221122121121211221221112111111111111111111111111", "positions_angstrom": [[4.019, 10.137, 11.513], [3.495, 6.48, 9.885], [6.627, 9.704, 5.377], [9.241, 2.005, 11.673], [7.518, 5.952, 12.341], [6.718, 4.893, 7.571], [4.509, 2.993, 8.284], [5.89, 2.906, 9.106], [7.6, 8.615, 7.669], [0.137, 1.292, 12.211], [3.616, 4.367, 11.718], [6.826, 9.817, 9.913], [5.556, 5.339, 5.234], [1.045, 4.351, 5.895], [4.03, 9.856, 9.899], [8.348, 3.036, 8.234], [1.243, 9.675, 5.508], [7.495, 4.504, 10.259], [0.589, 6.441, 10.939], [0.204, 8.68, 6.284], [3.445, 8.917, 12.392], [7.047, 10.13, 11.499], [2.896, 0.792, 11.831], [0.913, 7.722, 10.002], [4.457, 6.346, 7.353], [8.05, 0.893, 11.716], [3.411, 5.972, 11.442], [7.862, 9.688, 6.454], [9.864, 2.401, 6.197], [0.41, 4.994, 10.153], [4.021, 10.445, 8.394], [7.293, 3.114, 5.786], [2.915, 6.08, 5.261], [0.532, 3.402, 9.779], [3.371, 5.82, 8.416], [4.822, 3.277, 6.705], [7.117, 3.914, 8.815], [9.263, 9.34, 9.782], [1.555, 5.878, 6.15], [7.459, 4.382, 11.891], [3.652, 4.265, 8.834], [3.831, 10.454, 5.273], [1.917, 5.953, 7.731], [3.85, 1.557, 8.483], [6.113, 4.17, 6.232], [1.436, 1.12, 11.19], [7.723, 7.289, 9.98], [9.747, 6.902, 11.722], [5.538, 0.017, 11.998], [1.891, 1.73, 6.126], [5.171, 9.845, 7.412], [1.69, 2.602, 10.585], [8.015, 0.734, 6.942], [0.844, 2.901, 6.631], [8.157, 7.23, 11.561], [9.223, 9.119, 5.776], [2.683, 10.059, 7.558], [0.941, 3.118, 8.244], [0.333, 9.13, 9.476], [7.841, 8.743, 9.255], [2.395, 0.167, 6.071], [1.867, 6.28, 11.922], [0.717, 4.608, 19.045], [8.362, 2.306, 6.763], [1.093, -0.077, 10.113], [4.749, 7.971, 5.354], [0.517, 7.113, 5.893], [4.431, 6.442, 5.739], [7.704, 8.727, 12.122], [0.293, 8.938, 7.892], [9.705, 2.554, 10.212], [5.069, 9.499, 5.813], [2.235, -0.08, 20.298], [5.86, 4.708, 20.387], [1.839, 2.196, 17.074], [3.806, 8.282, 22.842], [4.924, 6.533, 23.131], [6.289, -0.47, 24.604], [5.084, 6.497, 21.088], [3.805, 4.787, 22.843], [4.922, -0.468, 23.128], [10.268, 6.975, 20.984], [8.041, 2.366, 17.539], [7.587, 8.276, 24.232], [3.806, 1.284, 22.841], [3.375, 1.679, 18.215], [9.057, 4.779, 22.843], [6.333, 1.276, 22.645], [8.732, -0.474, 24.654], [10.417, 3.174, 20.982], [8.86, 8.33, 20.526], [2.339, 8.28, 24.236], [1.884, 4.539, 20.658], [3.482, 3.034, 24.655], [2.314, 6.445, 20.787], [0.493, 1.869, 18.634], [8.731, 3.025, 24.653], [4.921, 3.035, 23.129], [8.736, 6.528, 24.66], [7.584, 1.275, 24.23], [3.79, 1.285, 20.095], [5.91, 8.337, 18.383], [2.4, 2.556, 20.728], [2.336, 1.282, 24.231], [1.59, 8.22, 20.453], [1.04, 3.033, 24.605], [9.058, 8.276, 22.842], [0.611, 1.197, 20.495], [5.424, 3.189, 16.853], [10.176, 6.528, 23.134], [10.172, 3.027, 23.13], [1.087, 8.271, 22.652], [7.587, 4.777, 24.232], [0.994, 8.169, 18.47], [5.718, 8.336, 20.48], [3.488, 6.535, 24.662], [7.077, 1.312, 20.639], [7.379, -0.765, 20.71], [4.34, 4.861, 14.55], [4.934, -0.278, 21.013], [6.335, 8.274, 22.648], [6.294, 6.528, 24.605], [4.343, 4.774, 17.555], [8.828, 8.327, 18.587], [6.29, 3.031, 24.603], [2.336, 4.783, 24.235], [10.344, -0.72, 20.993], [1.083, 1.276, 22.647], [6.698, 6.836, 16.232], [9.289, 3.178, 19.033], [6.334, 4.778, 22.647], [7.738, 9.546, 15.742], [1.084, 4.776, 22.649], [9.031, 5.152, 18.058], [7.373, 6.984, 20.171], [3.482, -0.466, 24.654], [9.056, 1.275, 22.839], [1.408, 0.178, 16.736], [1.045, 6.527, 24.61], [1.041, -0.468, 24.604], [5.172, 2.784, 21.005], [7.7, 6.698, 17.999], [3.666, 8.288, 19.567], [10.172, -0.473, 23.13], [7.65, 7.901, 14.985], [6.408, 1.629, 17.133], [4.106, 8.464, 17.741], [2.459, 1.753, 15.16], [4.552, 6.689, 12.306], [4.382, 3.559, 13.302], [8.683, 3.384, 12.376], [2.44, 4.26, 17.036], [3.85, 6.727, 17.146], [9.248, 7.278, 16.428], [3.562, 9.589, 15.011], [5.78, 8.345, 14.11], [0.981, 8.492, 15.582], [7.542, 3.456, 20.155], [3.898, 4.531, 19.466], [10.302, 8.883, 17.062], [1.842, -0.119, 14.902], [0.02, 3.446, 16.71], [4.034, 7.814, 13.885], [8.937, 1.333, 19.994], [5.925, 1.182, 18.952], [0.485, 5.169, 17.232], [6.147, 5.34, 18.482], [6.147, 3.706, 12.53]]}, "run_times": ["melt and quench of 2 cells with the learned potential PET-MAD, 64 runs (168 atoms): 2,813 to 6,024 s each on 4 vCPUs (AMD EPYC, Intel Xeon).", "r²SCAN relaxation, 128 runs (168 atoms): 122 to 810 s each on 16 vCPUs (AMD EPYC, Intel Xeon).", "HSE06 single point, 4 runs (168 atoms): 427 to 714 s each on 16 vCPUs (AMD EPYC, Intel Xeon)."]}